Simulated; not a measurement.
{"formula": "Ta7Ir6", "space_group": "R-3m", "property": "electric field gradients and quadrupole couplings", "method": {"name": "r²SCAN", "program": "dft", "known_error": "These runs use's own PAW data, which differ from the ground state's."}, "notes": ["The gradients are for atoms at rest. Vzz is the tensor's principal value of largest size. A coupling is the size of eQVzz/h, for the isotope's tabulated quadrupole moment Q (Stone, IAEA, INDC(NDS)-0833, 2021). A site's number counts its element's sites in the structure's order.", "Spin–orbit coupling is left out, which can move the gradients at and beside Ta and Ir. In our tests it moved some heavy elements' by next to nothing, and Bi's in Bi₂Se₃ by over half."], "caution": "Some of these results are doubtful; see the notes after them.", "values": {"sites": {"Ta1": {"Vzz_1e21_V_per_m2": -16.8, "asymmetry": 0.0, "isotope": "181Ta", "quadrupole_coupling_size_MHz": 1285, "highest_NQR_line_MHz": 275}, "Ta2": {"Vzz_1e21_V_per_m2": -16.4, "asymmetry": 0.0, "isotope": "181Ta", "quadrupole_coupling_size_MHz": 1255, "highest_NQR_line_MHz": 269}, "Ta3": {"Vzz_1e21_V_per_m2": -8.98, "asymmetry": 0.0, "isotope": "181Ta", "quadrupole_coupling_size_MHz": 689, "highest_NQR_line_MHz": 148}, "Ta4": {"Vzz_1e21_V_per_m2": 16.0, "asymmetry": 0.0, "isotope": "181Ta", "quadrupole_coupling_size_MHz": 1230, "highest_NQR_line_MHz": 264}, "Ir": {"Vzz_1e21_V_per_m2": -18.3, "asymmetry": 0.2, "Vzz_axis": "at right angles to c", "isotope": "191Ir", "quadrupole_coupling_size_MHz": 361, "highest_NQR_line_MHz": 182}}}, "structure": {"cell": {"a": 5.255, "c": 26.746}, "sites": [["Ta", "3a", 0, 0, 0], ["Ta", "6c", 0, 0, 0.1661], ["Ta", "6c", 0, 0, 0.3462], ["Ta", "6c", 0, 0, 0.4506], ["Ir", "18h", 0.1641, 0.8359, 0.7459]], "relaxed_in": "r²SCAN", "starting_structure": "a guess, made by putting other elements into another crystal's structure, and relaxing or resizing it with learned potentials"}, "ground_state": {"method": "r²SCAN", "program": "dft", "energy_above_hull_meV_per_atom": 60, "magnetic_order": "none"}, "notes_on_the_results": {"notes": ["By Löwdin's projections in the DFT code, Ir's d orbitals hold 7.88 electrons, and dxy + dx²−y² − (dxz + dyz)/2 − dz² is +0.07, with z along the axis of Vzz. These counts move charge from anions to cations, so they compare only between sites with like neighbours, and to about 0.03 electron. A positive imbalance makes Vzz more positive, but uneven p orbitals, which aren't counted, often outweigh it.", "The gradient at Ir is less sure than the known error says.", "At Ta1, Ta2, Ta3 and Ta4, a coarser mesh of k-points may change the gradient by up to a quarter, or by 0.04 × 10²¹ V/m² where it is small.", "The remaining notes are on the crystal's structure and ground state.", "Spin–orbit coupling takes the ground state's density of states at the Fermi level from 0.84 to 0.66 per eV per atom. So large a change may come from a sharp peak, and is then unreliable."]}, "run_times": {"this_property": ["r²SCAN single point with electric field gradients (13 atoms, 864 k-points): 84 s on 4 vCPUs (Intel Xeon).", "r²SCAN single point with electric field gradients on a coarser k-mesh as a check (13 atoms, 500 k-points): 45 s on 4 vCPUs (Intel Xeon).", "r²SCAN single point (13 atoms, 500 k-points): 39 s on 4 vCPUs (Intel Xeon).", "Together these used 11 vCPU-minutes."]}}